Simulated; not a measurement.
{"formula": "TlInGa2Cl8", "space_group": "P-3", "property": "relaxed structure and formation energy", "method": {"name": "r²SCAN+rVV10", "program": "our DFT code"}, "notes": ["A learned potential took the relaxation's first steps, and DFT finished it. No distortion of lower symmetry was looked for, except any that an order of spins or orbitals brings, so the crystal may be unstable against one.", "The values with spin–orbit coupling rest on a further run, with no atom moved. All the others leave it out. In our tests on six compounds, our DFT code and VASP differed by 0.01 eV per atom on average in the coupling's effect on the formation energy.", "The hull is built from a list of measured and predicted phases of these elements, in the same method. Most of those were relaxed by a learned potential and then loosely by DFT, which in a few left the potential's cell as it was.", "Without spin–orbit coupling, which lowers free atoms of Tl, Pb, Bi and Po, the cohesive energy is too high.", "A label such as Cl1 counts that element's sites, in the structure's order.", "The formation energy is relative to hcp Tl, fcc In, α-Ga and Cl₂ molecules.", "Our list of phases has no other structure of this formula, so none was compared.", "Without spin–orbit coupling, the gap in r²SCAN+rVV10 of a halide of Tl or Pb is typically about 10% too narrow.", "With spin–orbit coupling a gap in r²SCAN+rVV10 is usually too narrow, so it needn't be nearer the real one than the gap without."], "values": {"formation_energy_eV_per_atom": -1.331, "energy_above_hull_meV_per_atom": 28, "cohesive_energy_eV_per_atom": 3.13, "band_gap_eV": 3.96, "gap_is_direct": true, "least_direct_gap_eV": 3.96, "density_g_per_cm3": 3.44, "volume_Å3_per_atom": 29.87, "magnetic_order": "none", "formation_energy_with_spin_orbit_eV_per_atom": -1.313, "band_gap_with_spin_orbit_eV": 3.68, "least_direct_gap_with_spin_orbit_eV": 3.73, "dimensions_of_bonding": 3, "is_polar": false, "nearest_neighbours_Å": {"Ga–Cl": 2.18, "In–Cl": 3.15, "Tl–Cl": 3.59}, "neighbours": {"Tl": "12 Cl (6 at 3.59 and 6 at 3.64 Å) [TlCl₁₂ cuboctahedron]", "In": "6 Cl at 3.15 Å", "Ga": "4 Cl at 2.18 Å [GaCl₄ tetrahedron]", "Cl1": "1 Ga at 2.18 Å and 3 Tl at 3.64 Å", "Cl2": "1 Ga at 2.18 Å, 1 In at 3.15 Å (Ga–Cl–In 124°) and 1 Tl at 3.59 Å"}, "lowest_mixture_of_other_formulas": [{"formula": "InGaCl4", "space_group": "P2/c", "share_of_atoms": 0.5, "formation_energy_eV_per_atom": -1.314, "structure_is_by_analogy": true}, {"formula": "TlGaCl4", "space_group": "Pnma", "share_of_atoms": 0.5, "formation_energy_eV_per_atom": -1.405, "structure_is_from": "the Materials Project"}], "energy_above_that_mixture_meV_per_atom": 28}, "structure": {"cell": {"a": 6.306, "c": 10.409}, "sites": [["Tl", "1a", 0, 0, 0], ["In", "1b", 0, 0, 0.5], ["Ga", "2d", "1/3", "2/3", 0.2106], ["Cl", "2d", "1/3", "2/3", 0.0015], ["Cl", "6g", 0.0041, 0.3394, 0.2774]], "relaxed_in": "r²SCAN+rVV10", "before_relaxation": {"source": "a calculated one from the Alexandria database", "space_group": "P-3", "cell": {"a": 6.677, "c": 10.601}, "sites": [["Tl", "1a", 0, 0, 0], ["In", "1b", 0, 0, 0.5], ["Ga", "2d", "1/3", "2/3", 0.2139], ["Cl", "2d", "1/3", "2/3", 0.007], ["Cl", "6g", 0.0276, 0.3457, 0.2801]]}}, "notes_on_the_results": {"notes": ["Through its 12 Cl, Tl shares faces with 2 In, and edges with 6 Tl and 6 Ga. Through its 6 Cl, In shares faces with 2 Tl, and corners with 6 Ga. Through its 4 Cl, Ga shares edges with 3 Tl, and corners with 3 In.", "No moments survive from a start with parallel spins.", "The band gap is direct, at A."], "on_the_method": {"known_error": "On compounds with a large volume per atom in our tests, it missed measured formation enthalpies by 0.06 eV per atom and volumes by 1.7% on average. Its competing phases and elements may have used any of our builds. Put on one zero, their energies agreed within 0.13 meV per atom in nine of ten, but about one magnetic run in fifty ended in another state."}}, "run_times": {"relaxation_and_ground_state": ["The learned potential PET-MAD, first guess at the structure, which DFT may not use (12 atoms): 14 s on 4 vCPUs (AMD EPYC).", "Our DFT code, r²SCAN+rVV10 single point, 2 runs (12 atoms): 6 s (32 k-points) and 22 s (24 k-points, spin-polarised) on 4 vCPUs (Intel Xeon).", "Our DFT code, r²SCAN+rVV10 relaxation (12 atoms, 24 k-points, 6 steps): 18 s on 4 vCPUs (Intel Xeon).", "Our DFT code, r²SCAN+rVV10 relaxation (12 atoms, 150 k-points, 2 steps): 13 s on 16 vCPUs (Intel Xeon).", "Our DFT code, r²SCAN+rVV10 single point with band energies (12 atoms, 36 k-points, bands at 50 k-points): 14 s on 16 vCPUs (Intel Xeon).", "Our DFT code, r²SCAN+rVV10 single point with band energies (12 atoms, 36 k-points, bands at 5 k-points): 7 s on 4 vCPUs (Intel Xeon).", "Our DFT code, r²SCAN+rVV10+SOC single point with band energies, 2 runs (12 atoms, 32 k-points): 10 s (bands at 9 k-points) and 13 s (with a search for the band edges over many further k-points) on 16 vCPUs (Intel Xeon).", "Together these used 18 vCPU-minutes."]}}